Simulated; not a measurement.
{"formula": "Pd3S8", "space_group": "R-3", "property": "orbital make-up of the electronic states", "method": {"name": "r²SCAN, with Löwdin's projections of the states", "program": "our DFT code", "known_error": "In our tests on 61 crystals, our DFT code and VASP agreed within 0.05 eV on a centre and 1 point on a share nine times in ten, but another choice of orbitals often changes a share by 10 to 60% of itself, and typically moves a centre by 0.1 eV, or by 0.3 for an early metal's d and 0.7 for a metal's p."}, "notes": ["Our DFT code projects the states on free atoms' orbitals, made orthogonal by Löwdin's method, and our own script averages over energy, so counts and shares are approximate.", "A shell's centre is the mean energy of the middle 80% of its filled states, over all its element's atoms, and its marks are the means around their 10% and 90% points. Its count includes its share of the bonds, so a formally empty shell has one too.", "Energies are from the Fermi level, and states are counted down to −12 eV, or −17 for S 3p. A shell may have gaps between its marks, so its centre is a mean and needn't be a level. Weight in a distant band can pull a mark far out, and the centre too.", "Densities of states are of both spins, and are converged to about 5%, except beside narrow peaks and in dips. Those at the Fermi level are averaged over about 0.1 eV, so beside a steep edge they take in its tail.", "The rest of the states lies in shells that aren't named, such as most elements' outer s, or in no orbital, as between the atoms. Most metals' empty p shells aren't projected on, so their neighbours' counts and shares take in part of that weight."], "structure": {"cell": {"a": 8.406, "c": 9.888}, "sites": [["Pd", "9d", 0.5, 0, 0.5], ["S", "6c", 0, 0, 0.101], ["S", "18f", 0.0361, 0.2705, 0.3681]], "relaxed_in": "r²SCAN", "starting_structure": "a calculated one from the Alexandria database"}, "values": {"filled_shells": {"Pd 4d": {"electrons_per_atom": 8.8, "centre_eV": -3.67, "lower_mark_eV": -6.0, "upper_mark_eV": -1.8}, "S 3p": {"electrons_per_atom": 4.2, "centre_eV": -4.62, "lower_mark_eV": -8.1, "upper_mark_eV": -1.2}}, "states_at_the_fermi_level_per_eV_per_atom": 0.39, "mean_states_per_eV_per_atom_in_ranges_from_the_fermi_level": {"−1.5 to 0 eV": 0.4, "−0.3 to 0 eV": 0.37, "0 to 0.3 eV": 0.5, "0 to 1.5 eV": 0.46}, "shares_at_the_fermi_level_percent": {"S 3p": 58, "Pd 4d": 36, "the rest": 7}, "states_at_the_fermi_level_per_eV_per_atom_of_its_element": {"Pd 4d": 0.51, "S 3p": 0.31}}, "ground_state": {"method": "r²SCAN", "program": "our DFT code", "energy_above_hull_meV_per_atom": 57, "magnetic_order": "none"}, "notes_on_the_results": {"notes": ["Within 1.5 eV of the Fermi level the density of states, per eV and atom and averaged over about 0.1 eV, is highest (0.63) at +0.40 eV. It stays above half of that from −0.78 to +1.18 eV. Within 1.5 eV of the Fermi level it is lowest (0.17) at the upper end of that range."]}, "run_times": {"this_property": ["Our DFT code, r²SCAN single point with density of states (11 atoms, 6×6×6 k-mesh, 11×11×11 k-mesh for the density of states): 17 s on 16 vCPUs (AMD EPYC)."]}}